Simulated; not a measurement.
{"subject": "Segregation of B as an interstitial to the coincidence interface of C54 TiSi2(001) with Si-terminated 3C-SiC(111)", "series": ["Guests as interstitials at the coincidence interface of C54 TiSi2(001) with Si-terminated 3C-SiC(111), in which the guest changes", "B as an interstitial at the interfaces of TiSi2 (C54), in which the other material or the faces that meet changes"], "method": "Plane-wave PAW r²SCAN, at a cutoff of 390 eV, with no spin–orbit coupling, zero-point energy or entropy. The periodic cell has 119 sites and one guest for every 0.59 nm² of the interface, 8.2 Å from its images. Its size is fixed, and its second interface, whose atoms are held, is 14.9 Å away across the TiSi2. The learned potential PET-MAD proposed forms at the interface from 66 starts. r²SCAN relaxed 6 of those forms, mostly the likeliest to be lowest. The perfect crystal, in a cell of 96 sites, was searched likewise. The potential also started the guest on the host's sites, with that atom pushed into a hole or onto the face, and in further holes. Forms that DFT found lower from those are included. Throughout, the perfect crystal included, the guest is an added atom. It may prefer another sort of site, which isn't compared here. A guest beside a vacancy wasn't tried, and a large one may lie lower there. Nor was it tried on the sites of the SiC or inside that, where it may lie lower. Relaxations ran to 0.015 eV/Å, looser than the program's default, on 6 k-points with a Gaussian smearing of 0.25 eV. Each energy is a single point on 39 k-points, at a smearing of 0.15 eV, with a search for lower electronic states, extrapolated to no smearing. In those the program solves a few k-points and interpolates to the rest, which isn't its default, and the search's trials take a coarser mesh. The other cells' meshes are about as dense. The other methods are such single points on r²SCAN's lowest structures, scaled to their own volume of TiSi2: PBEsol (390 eV, lengths × 0.996) and RPBE (390 eV, lengths × 1.0114). Neighbours are an element's atoms up to 1.25 times as far as its nearest. A Bader charge is left out where the program warned that the basins are ill-defined. A segregation energy is a form's energy less that of the guest's lowest form in the perfect crystal, so a negative one means that the interface binds it. Whether the guest would dissolve or precipitate isn't tested.", "known_errors": "In our tests on 6 cases at interfaces, twice the area moved the lowest segregation energy by 0.04 eV on average (8% of the mean size, and at most 0.11 eV), and the change in the work of separation by 0.07 eV on average (8% of the mean size, and at most 0.18 eV). Harder searches on other potentials found a form over 0.05 eV lower, in the bulk or at the interface, in none of 20 random cases, and on the faces in 4 of 20. None of those tests had a compound wire or SiO2. An added guest in a conducting compound has many forms. ", "lab_check": "Too few measurements could be compared to pass or fail our segregation energies at interfaces. Against the only one, a loosely measured enthalpy at Al's interface with Al₂O₃, r²SCAN bound the guest too weakly, by 57% of the measured size.", "clean_interface": {"method": "r²SCAN", "surface_cells_of_wire_and_partner": [3, 7], "angle_between_their_shortest_lattice_vectors_deg": 10.7, "wire_strain_percent": 0, "partner_principal_strains_percent": [1.6, 1.0], "wire_thickness_A": 14.9, "partner_thickness_A": 10.3, "wire_atoms_in_a_full_layer": 9, "wire_atoms_added_at_the_interface": 0, "wires_outer_layers": [{"atoms": 9, "spacing_from_the_partners_first_layer_A": 2.26}], "pairs_across_the_interface": {"Si-C": {"shortest_A": 3.11}, "Si-Si": {"shortest_A": 2.36, "within_2.66_A": {"pairs_per_nm2": 10.2, "mean_A": 2.51}}, "Ti-C": {"shortest_A": 2.49, "within_2.83_A": {"pairs_per_nm2": 3.4, "mean_A": 2.57}}, "Ti-Si": {"shortest_A": 2.61, "within_3.25_A": {"pairs_per_nm2": 15.3, "mean_A": 2.81}}}, "work_of_separation_J_m2": 2.83, "parted_face": "The faces keep the interface's own arrangement or number of atoms, so they aren't both perfect.", "work_of_adhesion_against_a_perfect_face_J_m2": 2.8, "work_of_parting_one_layer_within_the_wire_J_m2": 2.85, "found_by": "learned potentials' searches over translations and the number of the wire's formula units, with the lowest forms relaxed in r²SCAN. The orientation and termination were chosen, and the interface was kept sharp.", "antisites": "The clean interface already has Ti on a site of the crystal's Si (0.8 Å from the plane) and Si on a site of the crystal's Ti (1.4 Å from the plane). Sites here are named by their atoms in the clean cell. So a guest or vacancy in such an atom's place is really on the other sublattice, and its binding includes that antisite's removal, while the other element in its place restores the crystal's order."}, "in_the_perfect_crystal": [{"form": "interstitial", "r²SCAN": {"nearest_site_of_the_clean_cell_A": 1.68, "guest_to_neighbours_A": {"Si": [2.0, 2.0, 2.03, 2.03], "Ti": [2.49, 2.49, 2.62, 2.62, 3.06]}, "guest_Voronoi_volume_A3": 9.4, "largest_move_of_the_host_A": 0.32, "guest_Bader_charge_e": -2.35}}], "at_the_interface": [{"form": "interstitial, 0.7 Å from the plane", "such_places_per_nm2": 1.7, "r²SCAN": {"nearest_site_of_the_clean_cell_A": 1.46, "guest_to_neighbours_A": {"Si": [1.93, 1.99, 2.05, 2.07], "Ti": [2.44, 2.49]}, "guest_Voronoi_volume_A3": 10.0, "largest_move_of_the_host_A": 0.48, "guest_Bader_charge_e": -2.47}}, {"form": "interstitial, 0.7 Å from the plane", "such_places_per_nm2": 1.7, "r²SCAN": {"nearest_site_of_the_clean_cell_A": 1.51, "guest_to_neighbours_A": {"Si": [1.94, 1.97, 1.98, 2.06], "Ti": [2.56, 3.19]}, "guest_Voronoi_volume_A3": 11.2, "largest_move_of_the_host_A": 0.54, "guest_Bader_charge_e": -2.22, "segregation_energy_eV": -0.12}}, {"form": "interstitial, 1.9 Å from the plane", "such_places_per_nm2": 1.7, "r²SCAN": {"nearest_site_of_the_clean_cell_A": 1.22, "guest_to_neighbours_A": {"Si": [1.95, 1.98, 2.05, 2.25, 2.39], "Ti": [2.37, 2.39]}, "guest_Voronoi_volume_A3": 9.9, "largest_move_of_the_host_A": 0.84, "guest_Bader_charge_e": -2.12, "segregation_energy_eV": -0.1}}, {"form": "interstitial, 0.8 Å from the plane", "such_places_per_nm2": 1.7, "r²SCAN": {"nearest_site_of_the_clean_cell_A": 1.26, "guest_to_neighbours_A": {"Si": [1.93, 2.03, 2.05, 2.06], "Ti": [2.39]}, "guest_Voronoi_volume_A3": 10.9, "largest_move_of_the_host_A": 0.88, "segregation_energy_eV": -0.1}}, {"form": "interstitial, 4.1 Å from the plane", "such_places_per_nm2": 1.7, "r²SCAN": {"nearest_site_of_the_clean_cell_A": 1.58, "guest_to_neighbours_A": {"Si": [1.99, 2.0, 2.07, 2.09], "Ti": [2.48, 2.54, 2.61, 2.78, 2.81]}, "guest_Voronoi_volume_A3": 9.7, "largest_move_of_the_host_A": 0.42, "guest_Bader_charge_e": -2.23, "segregation_energy_eV": 0.12}}, {"form": "interstitial, 2.2 Å from the plane", "such_places_per_nm2": 1.7, "r²SCAN": {"nearest_site_of_the_clean_cell_A": 1.58, "guest_to_neighbours_A": {"Si": [1.95, 2.01, 2.02, 2.02], "Ti": [2.46, 2.48, 2.52, 2.71]}, "guest_Voronoi_volume_A3": 9.2, "largest_move_of_the_host_A": 0.55, "guest_Bader_charge_e": -2.49, "segregation_energy_eV": 0.17}}], "cohesion": {"method": "The cell is parted between its two materials by 13 Å of vacuum, with a dipole correction, and relaxed. The change in the work of separation is the guest's energy on the faces less that in its lowest form at the interface (Rice and Wang's measure), so a positive one strengthens it and a negative one embrittles it. This is ideal brittle parting, with no plasticity, and it matters only as far as the guest gathers there. r²SCAN relaxed 7 of the potential's forms on the faces. The two materials stay joined at the cell's second interface.", "lab_check": "This sort missed its lab check, of the sign of a guest's effect on adhesion. With the guest in the lowest form that counted on either face, r²SCAN (in some cases r²SCAN+rVV10) had the right sign in 12 of 13 cases where it lowers a measured adhesion, and in 6 of 11 where it raises one (3 of 11 before we found values on oxides' faces unsound, and stopped counting them). With the guest kept on the wire's face those were 9 of 13 and 9 of 11. Most of the measurements are loose, and a bare face can be far more reactive than a real one.", "doubts": ["Some of these results are doubtful; see the notes after them."], "with_the_guest_on_the_face_of_the_wire": {"form": "added, 1.2 Å beneath the outermost plane of the face of TiSi2, with an atom or more of the host on another's site", "r²SCAN": {"site_without_the_guest": {"neighbours": "5 Si at a mean 2.66 Å and 2 Ti at a mean 2.60 Å"}, "guest_to_the_pushed_atom_A": 3.53, "guest_off_that_site_A": 2.11, "guest_to_neighbours_A": {"Si": [2.06, 2.06, 2.14, 2.14], "Ti": [2.49, 2.5, 2.7, 2.71]}, "guest_Voronoi_volume_A3": 10.6, "largest_move_of_the_host_but_for_the_pushed_atom_A": 2.08, "guest_Bader_charge_e": -1.8, "change_in_work_function_eV": 0.07}, "at_this_coverage": {"r²SCAN": {"J_m2": -0.17, "percent_of_the_clean_work": -6.0}}}, "with_the_guest_on_the_face_of_the_other_material": {"form": "added, 1.0 Å beyond the outermost plane of the face of SiC", "r²SCAN": {"guest_to_neighbours_A": {"C": [1.79], "Si": [1.99, 1.99, 1.99]}, "largest_move_of_the_host_A": 0.23, "guest_Bader_charge_e": -1.12, "change_in_work_function_eV": -0.03, "segregation_energy_eV": -1.2}, "at_this_coverage": {"r²SCAN": {"J_m2": -0.24, "percent_of_the_clean_work": -8.6}}}, "notes_on_the_results": {"doubts": ["A form that counts on the faces moves three or more of the host's atoms by over 0.6 Å in this narrow cell, so its energy may depend on the coverage. ", "A form on the faces that relaxed about 0.1 eV lower isn't counted, since in it the guest has sunk into the other material, or displaced one of its atoms.", "In r²SCAN, PBEsol and RPBE, on the faces, the cell without the guest is magnetic, and the guest can change its moments."]}}, "structure": {"about": "The lowest form at the interface, relaxed in r²SCAN, in Å, from the guest outwards. The interface is normal to z.", "cell": [[7.115, 4.132, 0.0], [-7.158, 4.132, 0.0], [-0.29, -1.287, 25.18]], "atoms": "B 0.00 0.00 0.00; Si 0.28 -1.81 -0.62; Si 0.77 1.76 -0.51; Si -1.95 0.26 -0.55; Si 0.49 -0.73 1.87; Ti 2.38 -0.19 -0.52; Ti -0.06 -0.02 -2.49; Si -0.45 2.13 1.79; C 0.86 0.99 2.57; Si -2.48 -0.24 1.85; C -1.15 -1.41 2.52; Si 2.55 1.42 1.88; C -2.17 1.54 2.43; C 1.91 -1.95 2.43; Si -2.42 2.72 -0.45; Si -0.18 2.71 -2.54; Si 2.37 1.45 -2.50; Si -2.55 -1.32 -2.41; Si 2.30 -1.47 -2.66; Si -2.37 1.42 -2.72; Si -0.05 -2.87 -2.67; Si -1.52 -3.14 1.88; Ti -0.14 4.04 -0.24; Ti -4.12 -1.11 -0.09; Si 3.63 -1.35 1.82; Si 0.87 0.96 4.41; C -0.14 3.93 2.39; C 3.96 0.35 2.57; Si -1.15 -1.42 4.39; Si 1.14 -0.62 -4.70; Si 4.75 1.17 -0.38; C -4.20 -0.86 2.39; Si -1.27 0.67 -4.74; Si -4.80 1.27 -0.52; C -0.82 0.35 5.00; Si -2.17 1.53 4.34; Si 1.91 -2.00 4.34; Ti -1.28 -2.03 -4.68; Ti 1.14 2.12 -4.69; Ti 4.68 -0.04 -2.60; C 2.23 -0.24 5.00; Ti -4.86 -0.02 -2.68; C 0.22 -2.61 4.97; C 1.21 2.74 4.97; Si -5.52 0.41 1.80; Si 3.44 0.70 -4.73; Si 3.94 0.35 4.41; Si -3.57 -0.63 -4.75; Si -1.24 3.49 -4.75; C -2.85 -2.00 4.99; Si -4.21 -0.84 4.32; C -3.88 0.94 4.94; Ti -3.63 2.11 -4.78; Si -0.82 0.34 6.88; Si 1.10 0.73 -6.85; Si -1.20 -0.63 -6.86; Ti 1.15 -2.00 -6.86; Si 2.23 -0.25 6.88; Ti -1.27 2.11 -6.88; C 5.32 -0.83 4.97; Si 0.22 -2.62 6.87; Si 1.21 2.71 6.87; C 0.53 -0.86 7.50; Si -2.86 -2.01 6.87; Si -6.02 0.72 -4.78; Si 3.56 -0.60 -6.87; Si 1.13 3.49 -6.86; C -0.50 2.13 7.48; Si -3.66 0.71 -6.87; C -2.52 -0.24 7.48; Si -3.89 0.92 6.85; Ti 3.51 2.11 -6.88; C 2.58 1.53 7.48; Si 7.01 -0.23 4.32; C -1.48 -3.20 7.47; C 3.59 -1.44 7.46; Si 5.30 -0.85 6.86; Si 5.84 0.73 -6.85; Si -0.09 -1.30 -8.98; Si -0.03 1.45 -8.97; Ti 2.34 0.06 -8.99; Ti -2.42 0.09 -8.98; C -5.57 0.33 7.51; Si 0.53 -0.84 9.41; Si -0.48 2.09 9.37; Si 2.30 2.86 -8.97; Si -2.51 -0.27 9.37; Si -2.48 2.83 -9.04; Si 2.55 1.50 9.37; Ti -0.07 4.25 -8.98; Si -1.49 -3.21 9.33; C 0.87 0.92 9.90; Si 3.61 -1.45 9.35; C -1.19 -1.44 10.05; Si -4.75 1.47 -8.98; Si 4.75 1.46 -9.03; C -2.21 1.54 9.97; C 1.91 -2.08 10.05; C 3.94 0.29 9.97; C -4.18 -0.87 10.04; Si -5.58 0.31 9.41; C -0.12 -4.37 10.05; Ti 0.04 0.07 -11.15; Si -0.12 2.81 -11.00; Si 2.38 1.53 -11.00; Si 0.01 -2.56 -11.13; Si -2.46 -1.29 -11.10; Si -2.39 1.49 -11.12; Si 2.32 -1.39 -11.16; Si -1.44 -0.63 11.93; Si -1.56 1.79 11.87; Si 1.49 -1.55 11.95; Ti 0.86 0.91 12.08; Ti -4.88 0.12 -11.15; Ti 4.71 0.10 -11.27; Si 3.29 0.06 11.83; Ti -1.54 -3.15 11.87; Ti -3.83 0.83 11.78; Si -3.90 -1.67 11.94; Si -6.83 -0.74 11.94"}, "run_times": ["relaxations with the learned potential PET-MAD, which propose the guest's sites, 4 runs (96 to 119 atoms): 104 to 197 s each on 16 vCPUs (AMD EPYC, Intel Xeon).", "r²SCAN relaxation, 33 runs (96 to 120 atoms): 55 to 3,989 s each on 8 vCPUs (AMD EPYC, AMD EPYC 9755, Intel Xeon).", "r²SCAN single point, with a search for lower electronic states, in the DFT code, 9 runs (96 to 120 atoms): 379 to 1,911 s each on 8 vCPUs (AMD EPYC, Intel Xeon).", "PBEsol stresses of the perfect crystal, for its lattice, in the DFT code (6 atoms): 76 s on 16 vCPUs (AMD EPYC).", "PBEsol single point, with a search for lower electronic states, in the DFT code, 4 runs (96 to 120 atoms): 157 to 214 s each on 8 vCPUs (AMD EPYC).", "RPBE stresses of the perfect crystal, for its lattice, in the DFT code (6 atoms): 59 s on 16 vCPUs (AMD EPYC).", "RPBE single point, with a search for lower electronic states, in the DFT code, 4 runs (96 to 120 atoms): 157 to 398 s each on 8 vCPUs (AMD EPYC, Intel Xeon).", "r²SCAN single point, with a search for lower electronic states, in the DFT code, 2 runs (119 atoms): 45 to 60 s each on one H200.", "r²SCAN single point, with a search for lower electronic states, in the DFT code, 4 runs (120 atoms): 599 to 1,033 s each on 16 vCPUs (AMD EPYC, AMD EPYC 9755, Intel Xeon).", "r²SCAN single point, with a search for lower electronic states, in the DFT code, 2 runs (120 atoms): 47 to 49 s each on one H100.", "PBEsol single point, with a search for lower electronic states, in the DFT code, 2 runs (120 atoms): 362 to 594 s each on 16 vCPUs (AMD EPYC, Intel Xeon).", "PBEsol single point, with a search for lower electronic states, in the DFT code (119 atoms): 30 s on one H200.", "RPBE single point, with a search for lower electronic states, in the DFT code, 2 runs (120 atoms): 581 to 604 s each on 16 vCPUs (AMD EPYC, Intel Xeon).", "RPBE single point, with a search for lower electronic states, in the DFT code (119 atoms): 33 s on one H200.", "PBEsol single point, with a search for lower electronic states, in the DFT code (120 atoms): 41 s on one H100.", "RPBE single point, with a search for lower electronic states, in the DFT code (120 atoms): 42 s on one H100."]}